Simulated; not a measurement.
{"material": "amorphous Hf₀.₇Nb₀.₃O₂.₁₅ on GaN", "family": "amorphous insulators on GaN and silicon carbide", "design": {"channel": "GaN", "host": "Hf", "guest": "Nb", "share": 0.3, "nitrogen": 0}, "what": "one periodic stack of amorphous Hf₀.₇Nb₀.₃O₂.₁₅ and GaN(0001), with two interfaces", "formula": "Ga120Hf23Nb10H18N120O80", "method": "Quenched from the melt with the learned potential PET-MAD, and partly relaxed in r²SCAN with the channel's inner planes held. The barriers use this stack's line-up, HSE06 edges for the channel, and dielectric-dependent PBE0 edges for the vibrating glass. The channel is two mirrored halves, whose backs are capped with hydrogen and face each other across a gap.", "check_against_measurements": {"summary": "Barriers for holes were compared with 18 photoemission values from three groups, mostly of simple oxides on GaN. A change of insulator within one group's values was 0.63 eV off, against 1.03 eV for predicting no change, but among the metal oxides alone it was hardly better than predicting no change. Barriers for electrons failed the same check (1.6 eV off, no better than no change), and oxynitrides, the interface's own dipole and the other properties are unchecked.", "properties": {"barrier for holes": {"bar": "missed, with an error in a change of 0.63 eV, where 0.5 was allowed and predicting no change gives 1.03", "least_change_taken_as_resolved": "0.65 eV"}}, "failed": {"barrier for electrons": "an error in a change of 1.63 eV, against a bar of 0.50 and 1.60 for predicting no change"}}, "known_limit": "Against 12 measured cases on GaN and SiC, ten of this method's conduction edges were within about 0.8 eV, as often high as low. MgO's was about 3 eV too low, and that of an oxide of Al and Ti 1.5 eV too high. So a change in the barrier for electrons between insulators was no better than predicting none.", "caveats": ["By our own rule, a cell is partly crystallised if its cations' strongest Bragg peak is over half a perfect crystal's. Glassy ones have 0.15 to 0.4 of it, and some lie between.", "The hybrid's gaps of these glasses can miss those of real films by about 2 eV either way. Silica's is 9.9 eV against a measured 8.9 (Afanas'ev and Stesmans, 2000), and MgO's barriers on GaN are 2.3 eV for holes and 0.1 for electrons, against a measured 1.2 and 2.8 (Supardan and colleagues, 2019)."], "against_photoemission": "This very pair wasn't compared. In the check's HfO₂ on GaN, the barrier for holes is 0.31 eV above the median of 2 series of measurements (whose values span 1.3 eV). This design may miss by another amount.", "quench_ps": 13.8, "partly_crystallised": false, "strongest_bragg_peak_of_the_cations": 0.338, "barriers_ev": {"electrons": 1.083, "holes": 1.337}, "r2scan_gap_at_one_k_point_ev": 1.946, "largest_force_left_ev_angstrom": 0.047, "structure_from_learned_potential": {"lattice_angstrom": [[9.567, 5.524, 0.0], [-9.567, 5.524, 0.0], [0.0, 0.0, 46.715]], "sites_fractional": [["Ga", 1.0, 0.5044, 0.6006], ["Ga", 0.1682, 0.8362, 0.6026], ["Ga", 0.9995, 0.9985, 0.601], ["Ga", 0.1632, 0.3346, 0.5997], ["Ga", 0.3346, 0.6715, 0.6008], ["Ga", 0.3348, 0.172, 0.6003], ["Ga", 0.501, 0.5075, 0.5996], ["Ga", 0.667, 0.8375, 0.6004], ["Ga", 0.5008, 0.0008, 0.6002], ["Ga", 0.6639, 0.3343, 0.6006], ["Ga", 0.8345, 0.6686, 0.6015], ["Ga", 0.8298, 0.1686, 0.6002], ["N", 0.1672, 0.6707, 0.5872], ["N", 0.3342, 0.0039, 0.5879], ["N", 0.165, 0.1667, 0.5871], ["N", 0.3304, 0.5017, 0.5871], ["N", 0.5022, 0.8365, 0.5859], ["N", 0.4998, 0.3378, 0.5863], ["N", 0.6705, 0.6731, 0.587], ["N", 0.8358, 0.0039, 0.5874], ["N", 0.665, 0.1692, 0.5864], ["N", 0.8307, 0.5004, 0.5873], ["N", 0.0015, 0.8352, 0.5869], ["N", 0.9973, 0.3349, 0.5864], ["Ga", 0.1668, 0.6676, 0.5455], ["Ga", 0.3331, 0.0001, 0.5457], ["Ga", 0.1662, 0.1662, 0.5452], ["Ga", 0.3329, 0.5004, 0.5452], ["Ga", 0.5005, 0.8338, 0.5448], ["Ga", 0.5001, 0.3337, 0.5449], ["Ga", 0.6679, 0.668, 0.5452], ["Ga", 0.8339, 0.0005, 0.5454], ["Ga", 0.6664, 0.167, 0.545], ["Ga", 0.8329, 0.5, 0.5454], ["Ga", 0.0005, 0.8335, 0.5455], ["Ga", 0.9994, 0.3335, 0.545], ["N", 0.0, 0.5, 0.5313], ["N", 0.1667, 0.8333, 0.5313], ["N", 0.0, 0.0, 0.5313], ["N", 0.1667, 0.3333, 0.5313], ["N", 0.3333, 0.6667, 0.5313], ["N", 0.3333, 0.1667, 0.5313], ["N", 0.5, 0.5, 0.5313], ["N", 0.6667, 0.8333, 0.5313], ["N", 0.5, 0.0, 0.5313], ["N", 0.6667, 0.3333, 0.5313], ["N", 0.8333, 0.6667, 0.5313], ["N", 0.8333, 0.1667, 0.5313], ["Ga", 0.0, 0.5, 0.4894], ["Ga", 0.1667, 0.8333, 0.4894], ["Ga", 0.0, 0.0, 0.4894], ["Ga", 0.1667, 0.3333, 0.4894], ["Ga", 0.3333, 0.6667, 0.4894], ["Ga", 0.3333, 0.1667, 0.4894], ["Ga", 0.5, 0.5, 0.4894], ["Ga", 0.6667, 0.8333, 0.4894], ["Ga", 0.5, 0.0, 0.4894], ["Ga", 0.6667, 0.3333, 0.4894], ["Ga", 0.8333, 0.6667, 0.4894], ["Ga", 0.8333, 0.1667, 0.4894], ["N", 0.1667, 0.6667, 0.4757], ["N", 0.3333, 1.0, 0.4757], ["N", 0.1667, 0.1667, 0.4757], ["N", 0.3333, 0.5, 0.4757], ["N", 0.5, 0.8333, 0.4757], ["N", 0.5, 0.3333, 0.4757], ["N", 0.6667, 0.6667, 0.4757], ["N", 0.8333, 1.0, 0.4757], ["N", 0.6667, 0.1667, 0.4757], ["N", 0.8333, 0.5, 0.4757], ["N", 0.0, 0.8333, 0.4757], ["N", 1.0, 0.3333, 0.4757], ["Ga", 0.1667, 0.6667, 0.4338], ["Ga", 0.3333, 1.0, 0.4338], ["Ga", 0.1667, 0.1667, 0.4338], ["Ga", 0.3333, 0.5, 0.4338], ["Ga", 0.5, 0.8333, 0.4338], ["Ga", 0.5, 0.3333, 0.4338], ["Ga", 0.6667, 0.6667, 0.4338], ["Ga", 0.8333, 1.0, 0.4338], ["Ga", 0.6667, 0.1667, 0.4338], ["Ga", 0.8333, 0.5, 0.4338], ["Ga", 0.0, 0.8333, 0.4338], ["Ga", 1.0, 0.3333, 0.4338], ["N", 0.0, 0.5, 0.4201], ["N", 0.1667, 0.8333, 0.4201], ["N", 0.0, 0.0, 0.4201], ["N", 0.1667, 0.3333, 0.4201], ["N", 0.3333, 0.6667, 0.4201], ["N", 0.3333, 0.1667, 0.4201], ["N", 0.5, 0.5, 0.4201], ["N", 0.6667, 0.8333, 0.4201], ["N", 0.5, 0.0, 0.4201], ["N", 0.6667, 0.3333, 0.4201], ["N", 0.8333, 0.6667, 0.4201], ["N", 0.8333, 0.1667, 0.4201], ["Ga", 0.0, 0.5, 0.3782], ["Ga", 0.1667, 0.8333, 0.3782], ["Ga", 0.0, 0.0, 0.3782], ["Ga", 0.1667, 0.3333, 0.3782], ["Ga", 0.3333, 0.6667, 0.3782], ["Ga", 0.3333, 0.1667, 0.3782], ["Ga", 0.5, 0.5, 0.3782], ["Ga", 0.6667, 0.8333, 0.3782], ["Ga", 0.5, 0.0, 0.3782], ["Ga", 0.6667, 0.3333, 0.3782], ["Ga", 0.8333, 0.6667, 0.3782], ["Ga", 0.8333, 0.1667, 0.3782], ["N", 0.1667, 0.6667, 0.3645], ["N", 0.3333, 1.0, 0.3645], ["N", 0.1667, 0.1667, 0.3645], ["N", 0.3333, 0.5, 0.3645], ["N", 0.5, 0.8333, 0.3645], ["N", 0.5, 0.3333, 0.3645], ["N", 0.6667, 0.6667, 0.3645], ["N", 0.8333, 1.0, 0.3645], ["N", 0.6667, 0.1667, 0.3645], ["N", 0.8333, 0.5, 0.3645], ["N", 0.0, 0.8333, 0.3645], ["N", 1.0, 0.3333, 0.3645], ["H", 0.3333, 1.0, 0.3427], ["H", 0.1667, 0.1667, 0.3427], ["H", 0.3333, 0.5, 0.3427], ["H", 0.5, 0.8333, 0.3427], ["H", 0.6667, 0.6667, 0.3427], ["H", 0.6667, 0.1667, 0.3427], ["H", 0.8333, 0.5, 0.3427], ["H", 0.0, 0.8333, 0.3427], ["H", 1.0, 0.3333, 0.3427], ["Ga", 0.9989, 0.4985, 0.0002], ["Ga", 0.166, 0.8309, 0.0009], ["Ga", 0.9962, 0.0002, 0.0018], ["Ga", 0.1682, 0.3328, 0.9992], ["Ga", 0.3307, 0.6655, 0.0021], ["Ga", 0.3361, 0.1678, 0.9995], ["Ga", 0.5009, 0.4953, 0.0014], ["Ga", 0.6603, 0.8264, 0.9995], ["Ga", 0.5042, 0.9954, 1.0], ["Ga", 0.6641, 0.3273, 0.0002], ["Ga", 0.83, 0.6617, 1.0], ["Ga", 0.8332, 0.1679, 0.0028], ["N", 0.1637, 0.6654, 0.0144], ["N", 0.3346, 0.9982, 0.0123], ["N", 0.1666, 0.1656, 0.0138], ["N", 0.3328, 0.4983, 0.0136], ["N", 0.4985, 0.8284, 0.0151], ["N", 0.4994, 0.3281, 0.0148], ["N", 0.6671, 0.6638, 0.0137], ["N", 0.8274, 0.9948, 0.0135], ["N", 0.6658, 0.1631, 0.0154], ["N", 0.8315, 0.4967, 0.0135], ["N", 0.9974, 0.8319, 0.0133], ["N", 0.0044, 0.3359, 0.014], ["Ga", 0.1662, 0.6665, 0.056], ["Ga", 0.3343, 0.0003, 0.055], ["Ga", 0.1674, 0.1672, 0.0555], ["Ga", 0.3332, 0.4995, 0.0555], ["Ga", 0.5004, 0.8333, 0.056], ["Ga", 0.5001, 0.3322, 0.0559], ["Ga", 0.6669, 0.6665, 0.0555], ["Ga", 0.8318, 0.9987, 0.0557], ["Ga", 0.6661, 0.1663, 0.0562], ["Ga", 0.8328, 0.4992, 0.0554], ["Ga", 0.9995, 0.8328, 0.0555], ["Ga", 0.0015, 0.3344, 0.0557], ["N", 0.0, 0.5, 0.0693], ["N", 0.1667, 0.8333, 0.0693], ["N", 0.0, 0.0, 0.0693], ["N", 0.1667, 0.3333, 0.0693], ["N", 0.3333, 0.6667, 0.0693], ["N", 0.3333, 0.1667, 0.0693], ["N", 0.5, 0.5, 0.0693], ["N", 0.6667, 0.8333, 0.0693], ["N", 0.5, 0.0, 0.0693], ["N", 0.6667, 0.3333, 0.0693], ["N", 0.8333, 0.6667, 0.0693], ["N", 0.8333, 0.1667, 0.0693], ["Ga", 0.0, 0.5, 0.1112], ["Ga", 0.1667, 0.8333, 0.1112], ["Ga", 0.0, 0.0, 0.1112], ["Ga", 0.1667, 0.3333, 0.1112], ["Ga", 0.3333, 0.6667, 0.1112], ["Ga", 0.3333, 0.1667, 0.1112], ["Ga", 0.5, 0.5, 0.1112], ["Ga", 0.6667, 0.8333, 0.1112], ["Ga", 0.5, 0.0, 0.1112], ["Ga", 0.6667, 0.3333, 0.1112], ["Ga", 0.8333, 0.6667, 0.1112], ["Ga", 0.8333, 0.1667, 0.1112], ["N", 0.1667, 0.6667, 0.1249], ["N", 0.3333, 1.0, 0.1249], ["N", 0.1667, 0.1667, 0.1249], ["N", 0.3333, 0.5, 0.1249], ["N", 0.5, 0.8333, 0.1249], ["N", 0.5, 0.3333, 0.1249], ["N", 0.6667, 0.6667, 0.1249], ["N", 0.8333, 1.0, 0.1249], ["N", 0.6667, 0.1667, 0.1249], ["N", 0.8333, 0.5, 0.1249], ["N", 0.0, 0.8333, 0.1249], ["N", 1.0, 0.3333, 0.1249], ["Ga", 0.1667, 0.6667, 0.1668], ["Ga", 0.3333, 1.0, 0.1668], ["Ga", 0.1667, 0.1667, 0.1668], ["Ga", 0.3333, 0.5, 0.1668], ["Ga", 0.5, 0.8333, 0.1668], ["Ga", 0.5, 0.3333, 0.1668], ["Ga", 0.6667, 0.6667, 0.1668], ["Ga", 0.8333, 1.0, 0.1668], ["Ga", 0.6667, 0.1667, 0.1668], ["Ga", 0.8333, 0.5, 0.1668], ["Ga", 0.0, 0.8333, 0.1668], ["Ga", 1.0, 0.3333, 0.1668], ["N", 0.0, 0.5, 0.1805], ["N", 0.1667, 0.8333, 0.1805], ["N", 0.0, 0.0, 0.1805], ["N", 0.1667, 0.3333, 0.1805], ["N", 0.3333, 0.6667, 0.1805], ["N", 0.3333, 0.1667, 0.1805], ["N", 0.5, 0.5, 0.1805], ["N", 0.6667, 0.8333, 0.1805], ["N", 0.5, 0.0, 0.1805], ["N", 0.6667, 0.3333, 0.1805], ["N", 0.8333, 0.6667, 0.1805], ["N", 0.8333, 0.1667, 0.1805], ["Ga", 0.0, 0.5, 0.2224], ["Ga", 0.1667, 0.8333, 0.2224], ["Ga", 0.0, 0.0, 0.2224], ["Ga", 0.1667, 0.3333, 0.2224], ["Ga", 0.3333, 0.6667, 0.2224], ["Ga", 0.3333, 0.1667, 0.2224], ["Ga", 0.5, 0.5, 0.2224], ["Ga", 0.6667, 0.8333, 0.2224], ["Ga", 0.5, 0.0, 0.2224], ["Ga", 0.6667, 0.3333, 0.2224], ["Ga", 0.8333, 0.6667, 0.2224], ["Ga", 0.8333, 0.1667, 0.2224], ["N", 0.1667, 0.6667, 0.2361], ["N", 0.3333, 1.0, 0.2361], ["N", 0.1667, 0.1667, 0.2361], ["N", 0.3333, 0.5, 0.2361], ["N", 0.5, 0.8333, 0.2361], ["N", 0.5, 0.3333, 0.2361], ["N", 0.6667, 0.6667, 0.2361], ["N", 0.8333, 1.0, 0.2361], ["N", 0.6667, 0.1667, 0.2361], ["N", 0.8333, 0.5, 0.2361], ["N", 0.0, 0.8333, 0.2361], ["N", 1.0, 0.3333, 0.2361], ["H", 0.3333, 1.0, 0.2579], ["H", 0.1667, 0.1667, 0.2579], ["H", 0.3333, 0.5, 0.2579], ["H", 0.5, 0.8333, 0.2579], ["H", 0.6667, 0.6667, 0.2579], ["H", 0.6667, 0.1667, 0.2579], ["H", 0.8333, 0.5, 0.2579], ["H", 0.0, 0.8333, 0.2579], ["H", 1.0, 0.3333, 0.2579], ["O", 0.0256, 0.0321, 0.8081], ["O", 0.9926, 0.6698, 0.7018], ["O", 0.1961, 0.0394, 0.691], ["O", 0.0007, 0.49, 0.6393], ["O", 0.6586, 0.2919, 0.9625], ["O", 0.6008, 0.4854, 0.7905], ["Nb", 0.8131, 0.9685, 0.6704], ["Hf", 0.144, 0.0029, 0.9409], ["O", 0.1032, 0.416, 0.695], ["Hf", 0.6235, 0.156, 0.6685], ["O", 0.2595, 0.383, 0.7428], ["O", 0.9987, 0.0198, 0.9611], ["Hf", 0.242, 0.1624, 0.8725], ["O", 0.9771, 0.1426, 0.6822], ["O", 0.2408, 0.842, 0.8886], ["O", 0.8626, 0.6781, 0.6401], ["O", 0.061, 0.3701, 0.8016], ["Hf", 0.5748, 0.2683, 0.8822], ["O", 0.6245, 0.792, 0.6921], ["Nb", 0.6004, 0.0757, 0.8191], ["O", 0.3325, 0.2088, 0.64], ["O", 0.685, 0.536, 0.687], ["O", 0.1495, 0.6369, 0.7865], ["Hf", 0.973, 0.1685, 0.8199], ["O", 0.403, 0.5554, 0.9206], ["Hf", 0.3369, 0.4864, 0.831], ["O", 0.5437, 0.9814, 0.9626], ["O", 0.6249, 0.7773, 0.9607], ["O", 0.5157, 0.0026, 0.6397], ["O", 0.4522, 0.9419, 0.7945], ["Hf", 0.8115, 0.4777, 0.7095], ["O", 0.4892, 0.8461, 0.9059], ["O", 0.0184, 0.7734, 0.7741], ["O", 0.8412, 0.6531, 0.9595], ["O", 0.7948, 0.7387, 0.8024], ["O", 0.0223, 0.8459, 0.9136], ["O", 0.6361, 0.1275, 0.8627], ["O", 0.6614, 0.4489, 0.7399], ["O", 0.4975, 0.5562, 0.7281], ["O", 0.2542, 0.8977, 0.7347], ["Nb", 0.4298, 0.949, 0.883], ["Hf", 0.2222, 0.4913, 0.7734], ["O", 0.8678, 0.8477, 0.6888], ["O", 0.8556, 0.1926, 0.9639], ["O", 0.2156, 0.2905, 0.8477], ["Nb", 0.8672, 0.2484, 0.8822], ["O", 0.0118, 0.536, 0.9608], ["Hf", 0.317, 0.7669, 0.8141], ["O", 0.5174, 0.2331, 0.6918], ["O", 0.7766, 0.0955, 0.8085], ["O", 0.921, 0.3813, 0.8524], ["O", 0.5194, 0.5205, 0.6381], ["O", 0.382, 0.6416, 0.7971], ["Hf", 0.1612, 0.173, 0.6642], ["Nb", 0.674, 0.6748, 0.7103], ["O", 0.2231, 0.582, 0.8407], ["Nb", 0.0407, 0.7775, 0.8752], ["Hf", 0.0185, 0.522, 0.8223], ["O", 0.1699, 0.3221, 0.9587], ["Hf", 0.1088, 0.6998, 0.7437], ["O", 0.3675, 0.706, 0.6384], ["O", 0.3237, 0.3553, 0.6851], ["O", 0.3644, 0.6681, 0.6935], ["O", 0.6789, 0.8672, 0.6403], ["O", 0.9181, 0.1336, 0.86], ["O", 0.6054, 0.2274, 0.8091], ["Hf", 0.4539, 0.3903, 0.7574], ["O", 0.1274, 0.3064, 0.6392], ["O", 0.3123, 0.1617, 0.9595], ["O", 0.4892, 0.4553, 0.9637], ["O", 0.211, 0.5889, 0.7381], ["O", 0.9139, 0.5226, 0.7478], ["O", 0.4957, 0.0916, 0.9126], ["O", 0.9996, 0.9912, 0.6425], ["O", 0.1138, 0.747, 0.8344], ["O", 0.7985, 0.0955, 0.9138], ["Hf", 0.9747, 0.3333, 0.6613], ["O", 0.33, 0.3942, 0.7928], ["O", 0.5234, 0.5758, 0.8457], ["O", 0.165, 0.8485, 0.6416], ["O", 0.8778, 0.7194, 0.8529], ["O", 0.3272, 0.6858, 0.9628], ["Nb", 0.9863, 0.6609, 0.9393], ["O", 0.669, 0.4305, 0.8589], ["Hf", 0.5028, 0.3726, 0.6618], ["Nb", 0.4706, 0.7296, 0.9377], ["O", 0.0247, 0.3295, 0.9058], ["O", 0.6974, 0.0325, 0.6857], ["O", 0.9718, 0.6094, 0.9], ["O", 0.8572, 0.538, 0.8088], ["O", 0.4451, 0.9793, 0.6919], ["Hf", 0.7958, 0.593, 0.7706], ["O", 0.8111, 0.3238, 0.6882], ["O", 0.4154, 0.3026, 0.8992], ["O", 0.3893, 0.1102, 0.8634], ["O", 0.1475, 0.1488, 0.9125], ["O", 0.8133, 0.1707, 0.6402], ["Hf", 0.6866, 0.5674, 0.8308], ["O", 0.1406, 0.8304, 0.9603], ["O", 0.6276, 0.3092, 0.6404], ["O", 0.4501, 0.8839, 0.8464], ["O", 0.1008, 0.9645, 0.8616], ["Hf", 0.9916, 0.8406, 0.8122], ["Nb", 0.3485, 0.0609, 0.7127], ["Hf", 0.4855, 0.8327, 0.6671], ["O", 0.7848, 0.7317, 0.7419], ["Hf", 0.005, 0.7979, 0.6657], ["O", 0.7491, 0.3036, 0.905], ["Nb", 0.2821, 0.4906, 0.7067], ["Hf", 0.6679, 0.1509, 0.9397], ["O", 0.387, 0.1973, 0.7425], ["Hf", 0.3514, 0.3615, 0.9356], ["Hf", 0.985, 0.183, 0.9354]]}, "structure_after_r2scan": {"lattice_angstrom": [[9.567, 5.524, 0.0], [-9.567, 5.524, 0.0], [0.0, 0.0, 46.715]], "sites_fractional": [["Ga", 0.0012, 0.5046, 0.6004], ["Ga", 0.1688, 0.8368, 0.6022], ["Ga", 0.9997, 0.9985, 0.6009], ["Ga", 0.1634, 0.3342, 0.5996], ["Ga", 0.3357, 0.672, 0.6005], ["Ga", 0.3349, 0.1723, 0.6001], ["Ga", 0.5019, 0.5075, 0.5994], ["Ga", 0.668, 0.8381, 0.6001], ["Ga", 0.5013, 0.0007, 0.5999], ["Ga", 0.6639, 0.3338, 0.6003], ["Ga", 0.8354, 0.6687, 0.6014], ["Ga", 0.8302, 0.1697, 0.5998], ["N", 0.1683, 0.6712, 0.5871], ["N", 0.335, 0.0045, 0.5877], ["N", 0.1651, 0.1666, 0.587], ["N", 0.3311, 0.5016, 0.5871], ["N", 0.5034, 0.837, 0.5857], ["N", 0.5002, 0.3379, 0.5862], ["N", 0.6714, 0.6734, 0.5869], ["N", 0.8365, 0.0047, 0.5873], ["N", 0.665, 0.1692, 0.5862], ["N", 0.8314, 0.5004, 0.5874], ["N", 0.0018, 0.8354, 0.5869], ["N", 0.9982, 0.3355, 0.5862], ["Ga", 0.167, 0.6676, 0.5455], ["Ga", 0.3332, 0.0002, 0.5456], ["Ga", 0.1662, 0.1663, 0.5452], ["Ga", 0.3329, 0.5004, 0.5452], ["Ga", 0.5006, 0.8339, 0.5447], ["Ga", 0.5002, 0.3337, 0.5449], ["Ga", 0.6681, 0.668, 0.5452], ["Ga", 0.8341, 0.0007, 0.5453], ["Ga", 0.6663, 0.167, 0.5448], ["Ga", 0.833, 0.5, 0.5455], ["Ga", 0.0004, 0.8335, 0.5454], ["Ga", 0.9996, 0.3337, 0.5449], ["N", 0.0, 0.5, 0.5313], ["N", 0.1667, 0.8333, 0.5313], ["N", 0.0, 0.0, 0.5313], ["N", 0.1667, 0.3333, 0.5313], ["N", 0.3333, 0.6667, 0.5313], ["N", 0.3333, 0.1667, 0.5313], ["N", 0.5, 0.5, 0.5313], ["N", 0.6667, 0.8333, 0.5313], ["N", 0.5, 0.0, 0.5313], ["N", 0.6667, 0.3333, 0.5313], ["N", 0.8333, 0.6667, 0.5313], ["N", 0.8333, 0.1667, 0.5313], ["Ga", 0.0, 0.5, 0.4894], ["Ga", 0.1667, 0.8333, 0.4894], ["Ga", 0.0, 0.0, 0.4894], ["Ga", 0.1667, 0.3333, 0.4894], ["Ga", 0.3333, 0.6667, 0.4894], ["Ga", 0.3333, 0.1667, 0.4894], ["Ga", 0.5, 0.5, 0.4894], ["Ga", 0.6667, 0.8333, 0.4894], ["Ga", 0.5, 0.0, 0.4894], ["Ga", 0.6667, 0.3333, 0.4894], ["Ga", 0.8333, 0.6667, 0.4894], ["Ga", 0.8333, 0.1667, 0.4894], ["N", 0.1667, 0.6667, 0.4757], ["N", 0.3333, 1.0, 0.4757], ["N", 0.1667, 0.1667, 0.4757], ["N", 0.3333, 0.5, 0.4757], ["N", 0.5, 0.8333, 0.4757], ["N", 0.5, 0.3333, 0.4757], ["N", 0.6667, 0.6667, 0.4757], ["N", 0.8333, 1.0, 0.4757], ["N", 0.6667, 0.1667, 0.4757], ["N", 0.8333, 0.5, 0.4757], ["N", 0.0, 0.8333, 0.4757], ["N", 1.0, 0.3333, 0.4757], ["Ga", 0.1667, 0.6667, 0.4338], ["Ga", 0.3333, 1.0, 0.4338], ["Ga", 0.1667, 0.1667, 0.4338], ["Ga", 0.3333, 0.5, 0.4338], ["Ga", 0.5, 0.8333, 0.4338], ["Ga", 0.5, 0.3333, 0.4338], ["Ga", 0.6667, 0.6667, 0.4338], ["Ga", 0.8333, 1.0, 0.4338], ["Ga", 0.6667, 0.1667, 0.4338], ["Ga", 0.8333, 0.5, 0.4338], ["Ga", 0.0, 0.8333, 0.4338], ["Ga", 1.0, 0.3333, 0.4338], ["N", 0.0, 0.5, 0.4201], ["N", 0.1667, 0.8333, 0.4201], ["N", 0.0, 0.0, 0.4201], ["N", 0.1667, 0.3333, 0.4201], ["N", 0.3333, 0.6667, 0.4201], ["N", 0.3333, 0.1667, 0.4201], ["N", 0.5, 0.5, 0.4201], ["N", 0.6667, 0.8333, 0.4201], ["N", 0.5, 0.0, 0.4201], ["N", 0.6667, 0.3333, 0.4201], ["N", 0.8333, 0.6667, 0.4201], ["N", 0.8333, 0.1667, 0.4201], ["Ga", 0.0, 0.5, 0.3782], ["Ga", 0.1667, 0.8333, 0.3782], ["Ga", 0.0, 0.0, 0.3782], ["Ga", 0.1667, 0.3333, 0.3782], ["Ga", 0.3333, 0.6667, 0.3782], ["Ga", 0.3333, 0.1667, 0.3782], ["Ga", 0.5, 0.5, 0.3782], ["Ga", 0.6667, 0.8333, 0.3782], ["Ga", 0.5, 0.0, 0.3782], ["Ga", 0.6667, 0.3333, 0.3782], ["Ga", 0.8333, 0.6667, 0.3782], ["Ga", 0.8333, 0.1667, 0.3782], ["N", 0.1667, 0.6667, 0.3645], ["N", 0.3333, 1.0, 0.3645], ["N", 0.1667, 0.1667, 0.3645], ["N", 0.3333, 0.5, 0.3645], ["N", 0.5, 0.8333, 0.3645], ["N", 0.5, 0.3333, 0.3645], ["N", 0.6667, 0.6667, 0.3645], ["N", 0.8333, 1.0, 0.3645], ["N", 0.6667, 0.1667, 0.3645], ["N", 0.8333, 0.5, 0.3645], ["N", 0.0, 0.8333, 0.3645], ["N", 1.0, 0.3333, 0.3645], ["H", 0.3333, 1.0, 0.3427], ["H", 0.1667, 0.1667, 0.3427], ["H", 0.3333, 0.5, 0.3427], ["H", 0.5, 0.8333, 0.3427], ["H", 0.6667, 0.6667, 0.3427], ["H", 0.6667, 0.1667, 0.3427], ["H", 0.8333, 0.5, 0.3427], ["H", 0.0, 0.8333, 0.3427], ["H", 1.0, 0.3333, 0.3427], ["Ga", 0.9996, 0.4992, 1.0], ["Ga", 0.1668, 0.8312, 0.0011], ["Ga", 0.9963, 0.0, 0.0017], ["Ga", 0.1685, 0.333, 0.9988], ["Ga", 0.3313, 0.6658, 0.0019], ["Ga", 0.3364, 0.1677, 0.9995], ["Ga", 0.5015, 0.4953, 0.001], ["Ga", 0.6606, 0.8262, 0.9993], ["Ga", 0.5046, 0.995, 0.9999], ["Ga", 0.6643, 0.3273, 0.9996], ["Ga", 0.8311, 0.6622, 0.9996], ["Ga", 0.834, 0.1686, 0.0025], ["N", 0.1646, 0.6656, 0.0144], ["N", 0.3357, 0.9987, 0.0124], ["N", 0.1669, 0.1659, 0.0136], ["N", 0.3333, 0.4982, 0.0134], ["N", 0.4992, 0.8281, 0.015], ["N", 0.5001, 0.3284, 0.0146], ["N", 0.6678, 0.6638, 0.0136], ["N", 0.8279, 0.9953, 0.0133], ["N", 0.6665, 0.1634, 0.0152], ["N", 0.8319, 0.4969, 0.0133], ["N", 0.998, 0.8321, 0.0133], ["N", 0.0051, 0.3365, 0.0138], ["Ga", 0.1663, 0.6664, 0.056], ["Ga", 0.3345, 0.0005, 0.055], ["Ga", 0.1674, 0.1674, 0.0554], ["Ga", 0.3331, 0.4994, 0.0554], ["Ga", 0.5004, 0.8332, 0.056], ["Ga", 0.5002, 0.3323, 0.0558], ["Ga", 0.667, 0.6665, 0.0554], ["Ga", 0.8317, 0.9988, 0.0556], ["Ga", 0.6661, 0.1664, 0.056], ["Ga", 0.8327, 0.4992, 0.0552], ["Ga", 0.9993, 0.8328, 0.0555], ["Ga", 0.0016, 0.3346, 0.0556], ["N", 0.0, 0.5, 0.0693], ["N", 0.1667, 0.8333, 0.0693], ["N", 0.0, 0.0, 0.0693], ["N", 0.1667, 0.3333, 0.0693], ["N", 0.3333, 0.6667, 0.0693], ["N", 0.3333, 0.1667, 0.0693], ["N", 0.5, 0.5, 0.0693], ["N", 0.6667, 0.8333, 0.0693], ["N", 0.5, 0.0, 0.0693], ["N", 0.6667, 0.3333, 0.0693], ["N", 0.8333, 0.6667, 0.0693], ["N", 0.8333, 0.1667, 0.0693], ["Ga", 0.0, 0.5, 0.1112], ["Ga", 0.1667, 0.8333, 0.1112], ["Ga", 0.0, 0.0, 0.1112], ["Ga", 0.1667, 0.3333, 0.1112], ["Ga", 0.3333, 0.6667, 0.1112], ["Ga", 0.3333, 0.1667, 0.1112], ["Ga", 0.5, 0.5, 0.1112], ["Ga", 0.6667, 0.8333, 0.1112], ["Ga", 0.5, 0.0, 0.1112], ["Ga", 0.6667, 0.3333, 0.1112], ["Ga", 0.8333, 0.6667, 0.1112], ["Ga", 0.8333, 0.1667, 0.1112], ["N", 0.1667, 0.6667, 0.1249], ["N", 0.3333, 1.0, 0.1249], ["N", 0.1667, 0.1667, 0.1249], ["N", 0.3333, 0.5, 0.1249], ["N", 0.5, 0.8333, 0.1249], ["N", 0.5, 0.3333, 0.1249], ["N", 0.6667, 0.6667, 0.1249], ["N", 0.8333, 1.0, 0.1249], ["N", 0.6667, 0.1667, 0.1249], ["N", 0.8333, 0.5, 0.1249], ["N", 0.0, 0.8333, 0.1249], ["N", 1.0, 0.3333, 0.1249], ["Ga", 0.1667, 0.6667, 0.1668], ["Ga", 0.3333, 1.0, 0.1668], ["Ga", 0.1667, 0.1667, 0.1668], ["Ga", 0.3333, 0.5, 0.1668], ["Ga", 0.5, 0.8333, 0.1668], ["Ga", 0.5, 0.3333, 0.1668], ["Ga", 0.6667, 0.6667, 0.1668], ["Ga", 0.8333, 1.0, 0.1668], ["Ga", 0.6667, 0.1667, 0.1668], ["Ga", 0.8333, 0.5, 0.1668], ["Ga", 0.0, 0.8333, 0.1668], ["Ga", 1.0, 0.3333, 0.1668], ["N", 0.0, 0.5, 0.1805], ["N", 0.1667, 0.8333, 0.1805], ["N", 0.0, 0.0, 0.1805], ["N", 0.1667, 0.3333, 0.1805], ["N", 0.3333, 0.6667, 0.1805], ["N", 0.3333, 0.1667, 0.1805], ["N", 0.5, 0.5, 0.1805], ["N", 0.6667, 0.8333, 0.1805], ["N", 0.5, 0.0, 0.1805], ["N", 0.6667, 0.3333, 0.1805], ["N", 0.8333, 0.6667, 0.1805], ["N", 0.8333, 0.1667, 0.1805], ["Ga", 0.0, 0.5, 0.2224], ["Ga", 0.1667, 0.8333, 0.2224], ["Ga", 0.0, 0.0, 0.2224], ["Ga", 0.1667, 0.3333, 0.2224], ["Ga", 0.3333, 0.6667, 0.2224], ["Ga", 0.3333, 0.1667, 0.2224], ["Ga", 0.5, 0.5, 0.2224], ["Ga", 0.6667, 0.8333, 0.2224], ["Ga", 0.5, 0.0, 0.2224], ["Ga", 0.6667, 0.3333, 0.2224], ["Ga", 0.8333, 0.6667, 0.2224], ["Ga", 0.8333, 0.1667, 0.2224], ["N", 0.1667, 0.6667, 0.2361], ["N", 0.3333, 1.0, 0.2361], ["N", 0.1667, 0.1667, 0.2361], ["N", 0.3333, 0.5, 0.2361], ["N", 0.5, 0.8333, 0.2361], ["N", 0.5, 0.3333, 0.2361], ["N", 0.6667, 0.6667, 0.2361], ["N", 0.8333, 1.0, 0.2361], ["N", 0.6667, 0.1667, 0.2361], ["N", 0.8333, 0.5, 0.2361], ["N", 0.0, 0.8333, 0.2361], ["N", 1.0, 0.3333, 0.2361], ["H", 0.3333, 1.0, 0.2579], ["H", 0.1667, 0.1667, 0.2579], ["H", 0.3333, 0.5, 0.2579], ["H", 0.5, 0.8333, 0.2579], ["H", 0.6667, 0.6667, 0.2579], ["H", 0.6667, 0.1667, 0.2579], ["H", 0.8333, 0.5, 0.2579], ["H", 0.0, 0.8333, 0.2579], ["H", 1.0, 0.3333, 0.2579], ["O", 0.0116, 0.026, 0.808], ["O", 0.9919, 0.6632, 0.7014], ["O", 0.1966, 0.0358, 0.69], ["O", 0.0047, 0.4914, 0.6391], ["O", 0.6581, 0.2913, 0.962], ["O", 0.6, 0.4788, 0.7908], ["Nb", 0.815, 0.9641, 0.6706], ["Hf", 0.145, 0.0015, 0.9413], ["O", 0.1045, 0.4139, 0.6946], ["Hf", 0.6237, 0.1545, 0.668], ["O", 0.2607, 0.3778, 0.7425], ["O", 0.9971, 0.0159, 0.9609], ["Hf", 0.2362, 0.1539, 0.8724], ["O", 0.9755, 0.1397, 0.682], ["O", 0.2428, 0.8314, 0.8861], ["O", 0.8647, 0.679, 0.64], ["O", 0.0537, 0.3589, 0.7996], ["Hf", 0.5687, 0.2611, 0.8825], ["O", 0.6288, 0.7916, 0.6921], ["Nb", 0.5911, 0.0626, 0.8189], ["O", 0.3303, 0.2082, 0.6396], ["O", 0.6838, 0.5338, 0.6871], ["O", 0.1453, 0.626, 0.7864], ["Hf", 0.9623, 0.1628, 0.8211], ["O", 0.4044, 0.5527, 0.9199], ["Hf", 0.3335, 0.4762, 0.8312], ["O", 0.5428, 0.9791, 0.9625], ["O", 0.6274, 0.7764, 0.9605], ["O", 0.5178, 0.0017, 0.6391], ["O", 0.4423, 0.9301, 0.7944], ["Hf", 0.8102, 0.4749, 0.7093], ["O", 0.4921, 0.841, 0.9058], ["O", 0.0195, 0.7687, 0.7749], ["O", 0.8446, 0.6579, 0.959], ["O", 0.7933, 0.7302, 0.8027], ["O", 0.0374, 0.8476, 0.9129], ["O", 0.6284, 0.1155, 0.863], ["O", 0.6589, 0.4446, 0.74], ["O", 0.4979, 0.5538, 0.7284], ["O", 0.2496, 0.8898, 0.7334], ["Nb", 0.4334, 0.9434, 0.8828], ["Hf", 0.2206, 0.4822, 0.7733], ["O", 0.8702, 0.8439, 0.689], ["O", 0.8561, 0.1932, 0.9637], ["O", 0.2065, 0.2775, 0.8471], ["Nb", 0.8594, 0.2313, 0.8816], ["O", 0.0129, 0.5362, 0.9606], ["Hf", 0.3102, 0.7566, 0.8147], ["O", 0.5151, 0.2295, 0.6914], ["O", 0.7691, 0.0899, 0.8078], ["O", 0.9166, 0.3481, 0.8486], ["O", 0.5208, 0.5181, 0.6379], ["O", 0.3776, 0.6327, 0.7981], ["Hf", 0.1606, 0.1722, 0.6643], ["Nb", 0.6741, 0.6722, 0.7108], ["O", 0.2139, 0.5673, 0.8406], ["Nb", 0.043, 0.7703, 0.8742], ["Hf", 0.0139, 0.5074, 0.8213], ["O", 0.1692, 0.3212, 0.9583], ["Hf", 0.1078, 0.6941, 0.7441], ["O", 0.3725, 0.7068, 0.638], ["O", 0.3231, 0.3547, 0.6847], ["O", 0.3674, 0.6649, 0.6929], ["O", 0.6835, 0.8674, 0.6399], ["O", 0.9004, 0.1066, 0.8609], ["O", 0.587, 0.2105, 0.8096], ["Hf", 0.4531, 0.3839, 0.7573], ["O", 0.1248, 0.303, 0.6388], ["O", 0.3135, 0.162, 0.9594], ["O", 0.4896, 0.4567, 0.9632], ["O", 0.2133, 0.5857, 0.7382], ["O", 0.9124, 0.5186, 0.7475], ["O", 0.4923, 0.084, 0.9128], ["O", 0.9996, 0.9908, 0.6423], ["O", 0.1108, 0.7375, 0.8341], ["O", 0.7953, 0.0864, 0.9145], ["Hf", 0.9748, 0.3337, 0.661], ["O", 0.3288, 0.3872, 0.793], ["O", 0.5192, 0.5599, 0.8458], ["O", 0.1655, 0.8482, 0.641], ["O", 0.8774, 0.7104, 0.8528], ["O", 0.3281, 0.6816, 0.9624], ["Nb", 0.9892, 0.6626, 0.9394], ["O", 0.6691, 0.4169, 0.858], ["Hf", 0.5018, 0.3705, 0.6617], ["Nb", 0.4723, 0.7248, 0.9377], ["O", 0.0213, 0.3181, 0.9042], ["O", 0.6959, 0.029, 0.6844], ["O", 0.9687, 0.6063, 0.9001], ["O", 0.853, 0.5255, 0.8087], ["O", 0.4442, 0.9766, 0.6913], ["Hf", 0.7947, 0.5872, 0.7708], ["O", 0.8106, 0.3234, 0.6875], ["O", 0.4123, 0.2986, 0.8989], ["O", 0.3853, 0.1035, 0.8636], ["O", 0.1446, 0.1431, 0.9124], ["O", 0.8126, 0.1763, 0.6394], ["Hf", 0.6859, 0.5577, 0.8309], ["O", 0.1438, 0.8312, 0.9608], ["O", 0.6249, 0.3069, 0.6399], ["O", 0.4507, 0.8755, 0.846], ["O", 0.099, 0.9568, 0.8599], ["Hf", 0.9892, 0.8385, 0.8125], ["Nb", 0.3472, 0.056, 0.7122], ["Hf", 0.4883, 0.8321, 0.667], ["O", 0.7889, 0.7279, 0.7419], ["Hf", 0.0075, 0.795, 0.6658], ["O", 0.7458, 0.2938, 0.9042], ["Nb", 0.2828, 0.4892, 0.7069], ["Hf", 0.6675, 0.1483, 0.9398], ["O", 0.3854, 0.192, 0.7421], ["Hf", 0.3509, 0.3595, 0.9355], ["Hf", 0.9834, 0.1785, 0.9352]]}, "definitions": "The barrier for holes is the channel's valence edge less the insulator's, and that for electrons is the insulator's conduction edge less the channel's. By our own rule, the glass's valence edge passes over one filled level for every 20 anions, which in oxides usually puts it 0.2 to 0.7 eV under the highest, and with nitrogen can put it further. Its conduction edge passes over up to as many empty levels that are spread over fewer than ten atoms.", "run_times": ["r²SCAN and HSE06 on the channel's crystal (4 atoms): 11 s on 16 vCPUs (Intel Xeon).", "melt, quench and vibrations of the glass with PET-MAD, 6 runs (104 atoms): 2,087 to 2,902 s each on 4 vCPUs (AMD EPYC).", "r²SCAN relaxation of the glass in the DFT code, 6 runs (104 atoms): 132 to 905 s each on 16 vCPUs (AMD EPYC, Intel Xeon).", "levels of the glass in the DFT code, once with HSE06 and twice with dielectric-dependent PBE0, 6 runs (104 atoms): 396 to 592 s each on 16 vCPUs (AMD EPYC, Intel Xeon).", "melt and quench of the insulator on the channel with PET-MAD, 10 runs (281 atoms): 957 to 2,094 s each on 16 vCPUs (AMD EPYC).", "r²SCAN relaxation of the stack in the DFT code, 10 runs (371 atoms): 484 to 1,614 s each on 16 vCPUs (Intel Xeon)."]}